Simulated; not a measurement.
{"formula": "Zn3P2", "space_group": "P4_2/nmc", "property": "relaxed structure and ground state", "method": {"name": "optB86b-vdW", "program": "VASP 6.6.1", "in_general": "The crystal is relaxed with density functional theory in VASP, a plane-wave PAW code, using optB86b-vdW, a nonlocal van der Waals functional, with spin. DFT starts from a learned potential's guess (PET-MAD or PET-OMat) where that lies near the starting structure, and from the starting structure too where the guess goes far. A few collinear magnetic orders are tried wherever a moment survives, and the relaxation keeps the starting symmetry unless such an order lowers it. All this is at 0 K, for perfectly ordered crystals, without zero-point energy, spin–orbit coupling or a Hubbard U. VASP gives the energies, forces and stresses, and our own optimiser moves the atoms and the cell, with the stress corrected for the finite cutoff."}, "structure": {"origin_choice": 2, "cell": {"a": 8.066, "c": 11.344}, "sites": [["Zn", "8g", 0.25, 0.0338, 0.1361], ["Zn", "8g", 0.25, 0.5031, 0.3983], ["Zn", "8g", 0.25, 0.5332, 0.8567], ["P", "4c", 0.75, 0.25, 0.0037], ["P", "4d", 0.25, 0.25, 0.4963], ["P", "8f", 0.0036, 0.9964, 0.25]], "relaxed_in": "optB86b-vdW", "starting_structure": "a measured one from the Crystallography Open Database", "before_relaxation": {"space_group": "P4_2/nmc", "origin_choice": 2, "cell": {"a": 8.078, "c": 11.397}, "sites": [["Zn", "8g", 0.25, 0.0325, 0.1334], ["Zn", "8g", 0.25, 0.5033, 0.3962], ["Zn", "8g", 0.25, 0.5324, 0.8568], ["P", "4c", 0.75, 0.25, 0.0029], ["P", "4d", 0.25, 0.25, 0.4943], ["P", "8f", 0.0043, 0.9957, 0.25]]}}, "values": {"volume_Å3_per_atom": 18.45, "density_g_per_cm3": 4.65, "formation_energy_eV_per_atom": -0.182, "band_gap_eV": 0.29, "least_direct_gap_eV": 0.29, "magnetic_order": "none"}, "measured": ["Measured at an unlisted temperature: a = 8.078 Å and c = 11.397 Å (Zhurnal Strukturnoi Khimii 45, 889, 2004; COD 1539991). The relaxed volume is 0.8% smaller. In the measured cell, the relaxed fractional coordinates put every atom within 0.04 Å of its measured place."], "notes_on_the_results": {"notes": ["Relaxed Zn₃P₂: space group P4_2/nmc, 40 atoms in the primitive cell, 18.45 Å³ per atom, 4.65 g/cm³", "Neighbours: Zn1 has 4 P (1 at 2.36, 2 at 2.39 and 1 at 2.78 Å) and 3 Zn (1 at 2.99 and 2 at 3.06 Å) [ZnP₄ tetrahedron, uneven bonds, angles 102 to 117°]. Zn2 has 4 P (2 at 2.32 and 2 at 2.60 Å, the nearest two 120° apart) and 5 Zn (1 at 2.99, 2 at 3.06 and 2 at 3.10 Å) [ZnP₄ tetrahedron, uneven bonds, angles 100 to 120°]. Zn3 has 4 P (1 at 2.36, 2 at 2.40 and 1 at 2.78 Å) [ZnP₄ tetrahedron, uneven bonds, angles 101 to 117°]. P1 has 6 Zn (2 at 2.32, 2 at 2.36 and 2 at 2.78 Å). P2 has 6 Zn (2 at 2.32, 2 at 2.36 and 2 at 2.78 Å). P3 has 6 Zn (2 at 2.39, 2 at 2.40 and 2 at 2.60 Å).", "Formation energy: −0.182 eV per atom, from hcp Zn (space group P6_3/mmc) and black P (space group Cmce; measured enthalpies usually start from red P or else from white P, which lies higher).", "Magnetism: no moments survive from a start with parallel spins.", "Band gap (optB86b-vdW): 0.29 eV, direct, at Γ."]}, "run_times": {"this_calculation": ["The learned potential PET-MAD, first guess at the structure, which DFT may not use (40 atoms): 10 s on 4 vCPUs (AMD EPYC).", "VASP, optB86b-vdW single point, 3 runs (40 atoms): from 3.5 min (8 k-points, spin-polarised, light settings) to 5.0 min (36 k-points) on 32 vCPUs (AMD EPYC), summing to 14 min.", "The learned potential PET-OMat, finite-difference Hessian to precondition DFT's relaxation (40 atoms): 15 s on 4 vCPUs (Intel Xeon).", "VASP, optB86b-vdW relaxation (40 atoms, 18 k-points, 3 steps): 9.0 min on 32 vCPUs (AMD EPYC).", "VASP, optB86b-vdW single point with band energies (40 atoms, 36 k-points, bands at 46 k-points): 16 min on 32 vCPUs (AMD EPYC).", "Together these used 21 vCPU-hours."]}}